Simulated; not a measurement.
{"formula": "La2Fe2O5S2", "space_group": "C2/m", "property": "band gap", "method": {"name": "HSE06, without phonons or spin–orbit coupling", "program": "dft", "known_error": "In our tests on 44 magnetic insulators of 3d metals, HSE06 missed the measured gap, mostly an edge of absorption, by 0.7 eV on average, and was usually too wide."}, "notes": ["Whether the gap is direct is judged in the zone of the magnetic cell, which is twice as large as the crystal's primitive cell and folds its bands.", "Excitations within a partly filled d shell can absorb light far below this gap.", "The remaining notes are on the crystal's structure and ground state.", "r²SCAN can choose the wrong magnetic order, or give one to a crystal that really has none."], "structure": {"cell": {"a": 5.545, "b": 5.571, "c": 12.201, "beta": 94.72}, "sites": [["La", "4i", 0.4374, 0, 0.6955], ["Fe", "4i", 0.0287, 0, 0.1442], ["O", "2a", 0, 0, 0], ["O", "8j", 0.2129, 0.2523, 0.8013], ["S", "4i", 0.0797, 0, 0.4257]], "relaxed_in": "r²SCAN", "starting_structure": "a calculated one from the Alexandria database"}, "values": {"band_gap_eV": 2.93, "gap_type": "direct", "least_direct_gap_eV": 2.93}, "ground_state": {"method": "r²SCAN", "program": "dft", "energy_above_hull_meV_per_atom": 166, "band_gap_eV": 2.05, "magnetic_order": "antiferromagnetic"}, "run_times": {"this_property": ["HSE06 single point with band energies (22 atoms, 24 k-points, bands at 6 k-points, spin-polarised): 55 s on 16 vCPUs (AMD EPYC)."]}}